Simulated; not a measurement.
{"formula": "Zr2TiZn3", "space_group": "P4/mmm", "property": "surface energy and work function", "of": {"face": "(1 0 1)", "termination": "Zn, with Zr at 0.08 Å beneath it as cut"}, "method": {"name": "r²SCAN on a slab", "program": "dft", "known_error": "In our r²SCAN tests, work functions were 0.2 eV too low on average and up to 0.7 (37 faces of 16 crystals), and five elements' mean surface energies within 21% of measurement; compounds' are untested."}, "notes": ["The surface stress is rough: in our test on one face of a metal, it went from 0.8 to 1.9 N/m with the mesh and the thickness.", "The cut breaks 23.8 Zr–Zn (2.86 to 2.90 Å), 11.9 Ti–Zn (2.71 Å), 11.9 Zn–Zn (2.89 to 3.24 Å), 8.9 Zr–Zr (3.24 to 3.42 Å) and 3.0 Ti–Ti (3.24 Å) bonds per nm², for the two new faces together.", "The slab is bare and stoichiometric. A learned potential (PET-OMat) chose its cut and starting positions, from which r²SCAN relaxed it. A reconstruction may have been missed, and no other thickness was tried."], "structure": {"cell": {"a": 3.244, "c": 9.852}, "sites": [["Zr", "2g", 0, 0, 0.3262], ["Ti", "1a", 0, 0, 0], ["Zn", "1d", 0.5, 0.5, 0.5], ["Zn", "2h", 0.5, 0.5, 0.1467]], "relaxed_in": "r²SCAN", "starting_structure": "a calculated one from the Alexandria database", "slab": {"atoms": 30, "thickness_A": 15.4, "surface_cell": {"a": 3.24, "b": 10.37, "gamma": 90.0}}}, "values": {"surface_energy_J_per_m2": 2.1, "work_function_eV": 3.89, "tensile_surface_stress_averaged_over_directions_N_per_m": 2.3, "outer_atoms_move_out_from_slab_middle_A": {"Zn": 0.06}}, "ground_state": {"method": "r²SCAN", "program": "dft", "energy_above_hull_meV_per_atom": 17, "magnetic_order": "none"}, "run_times": {"this_property": ["The learned potential PET-OMat, first guess at the structure, which DFT may not use (6 atoms): 8 s on 4 vCPUs (AMD EPYC).", "The learned potential PET-OMat, screening and relaxations of candidate slabs, 3 runs (at most 112 atoms): from 31 s (1 face) to 2.5 min (14 faces) on 16 vCPUs, summing to 3.9 min.", "r²SCAN relaxation in a fixed cell, 5 runs (cell with vacuum): from 14 s (12 atoms, 144 k-points, 4 steps) to 3.0 min (60 atoms, 24 k-points, 7 steps) on 16 vCPUs, summing to 5.7 min.", "r²SCAN single point, 5 runs: from 29 s (6 atoms, 2,023 k-points) to 73 s (6 atoms, 2,244 k-points) on 4 vCPUs, summing to 3.8 min.", "r²SCAN single point, 4 runs: from 17 s (12 atoms, 1,020 k-points) to 2.1 min (60 atoms, 51 k-points, cell with vacuum) on 16 vCPUs (AMD EPYC), summing to 4.1 min.", "Together these used 3.9 vCPU-hours.", "These runs were for 5 cuts of its faces together."]}}